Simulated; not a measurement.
{"film": "amorphous In–Ga–Zn oxide (In:Ga:Zn = 1:3:2)", "defect": "one H in an oxygen vacancy", "method": "Plane-wave PAW DFT in VASP 6.6.1, with the potentials In_d, Ga_d_GW, Zn, O and H, at 450 eV, in a periodic amorphous cell of about 72 metal atoms, made self-consistent at the one k-point (¼, ¼, ¼). Each run begins with a rough one in PBEsol, which in a charged cell gives a BRMIX warning, as it starts from neutral atoms. Every run is a single point at a structure that r²SCAN relaxed in our DFT code, in a cell that a learned potential had quenched. A defect's structure is a minimum from a search about one site. It needn't be the lowest there, nor its charge the stable one. The cell has one defect for about 100 O, and a uniform background cancels any charge. Its O are matched to the perfect film's by the least movement, which also names any vacant site, and a distance from the defect is from the nearest of that site and its H. r²SCAN and LAK are meta-GGAs, and HSE06 is a screened hybrid. A hyperfine coupling, as ESR or ENDOR sees it, is between the cell's one unpaired electron and a nucleus, with the atoms at rest, scalar relativity and no spin–orbit coupling. It has an isotropic (Fermi contact) part and a dipolar one, and its principal values include both. The core's polarisation is included for O, and left out for the metals. The nuclear g-factors are 5.586 for ¹H, −0.758 for ¹⁷O, 1.231 for ¹¹⁵In, 1.344 for ⁶⁹Ga and 0.350 for ⁶⁷Zn, from PySCF's table. An atom's spin is that within its own sphere, so the atoms' spins add up to less than one, and H's small sphere holds only about 37% of a neutral H atom's. The spread is the share of the atoms over which the spin lies, by the participation ratio of their spins' sizes. The pattern's standard deviation is that in field of all the ESR lines together, resolved splittings included, from the couplings of all the cell's In, Ga and H, taken as those isotopes, over all directions, at a g of 2 and in a much greater field. It isn't one line's width, and where one nucleus gives most of it, ESR may see separate lines. In, Ga and Zn count as bonded to O within 2.65, 2.35 and 2.5 Å, and to H within 2.45, 2.2 and 2.25, and H to O within 1.3.", "film's_making": "The film is modelled by 8 cubic, periodic and stoichiometric cells of 168 atoms, with no surface and no hydrogen of their own. A learned potential cooled each from a melt, at 10 K/ps from 1,900 to 700 K, at no pressure. r²SCAN relaxed the cells to zero pressure, though a cube keeps a shear stress of about 1 GPa, and aged them: it put a vacancy (neutral, and +2) or a proton at each O, or a hydride beside each metal atom, relaxed, undid that and relaxed again, and kept any form that was over 0.04 eV lower with no O–O or metal–metal bond. A wider search can still find lower ones. A sputtered or ALD film isn't made so, and its structure may differ.", "known_errors": "Such a form is almost never the stable one, and many sites have none. Of about 2,100, 99% lay over the mean of the two neighbouring charges in HSE06, and a neutral H atom by 1.7 to 3.2 eV. In eight small radicals in r²SCAN, each element's largest principal values were on average within 3% of those of PySCF with all electrons. In another, whose spin lies in a p orbital of O, r²SCAN's isotropic part there was 50% too large, and HSE06's 4%. At a Zn with spin in its d shell, the core's term that is left out can exceed the isotropic coupling. In six defects' cells in r²SCAN, four k-points moved the largest isotropic coupling by at most 3%, though in three the gap closed, so a larger cell, which wasn't tried, might not hold the electron so. LAK's and HSE06's values are at r²SCAN's structure, and would differ at their own. No second code has repeated a film.", "lab_check": "Against the largest principal values at ten nuclei, of interstitial Zn in ZnSe, H in CaF₂, muonium in MgO and the radicals ZnH, GaO and InO, HSE06's median miss was 5%, with eight within 30%, which passes our bars of 15% and three quarters. r²SCAN's was 5%, and LAK's 6%. But the only Ga and In among them, in GaO and InO, were 46 and 68% too small in HSE06, 30 and 44% in r²SCAN, and 10 and 12% in LAK. We found no measured coupling of a vacancy, or in a film.", "series": "Hyperfine couplings: single H atoms in oxygen vacancies in amorphous In–Ga–Zn oxide (In:Ga:Zn = 1:3:2)", "cell": {"name": "cell 4, site 145", "atoms_with_no_defect": "In12 Ga36 Zn24 O96", "side_Å": 12.92, "film's_density_g/cm³": 5.48}, "charge": "0", "hydrogen_is": "H on metal", "metals_about_the_vacant_site_in_the_perfect_film": "In2Ga", "atoms_within_4_Å_of_the_defect_or_described_below,_by_their_numbers_in_this_cell,_xyz_in_Å": "the vacant site: -1.75 -3.75 0.92; H 167: 0.00 0.00 0.00; In 1: -0.81 1.36 -0.69; Ga 24: -2.69 -2.35 0.03; Zn 65: -2.61 -3.16 2.55; In 4: 0.50 -1.96 -0.10; Ga 46: 0.66 0.08 2.06; Zn 54: -0.01 -5.06 0.12; O 108: 2.17 -0.53 0.92; O 122: -0.64 1.52 1.82; O 77: -0.23 -1.62 1.84; O 95: 1.60 -1.16 -1.70; O 123: -1.37 -1.91 -1.16; Ga 38: 2.46 0.23 -0.88; O 112: 1.58 1.88 -1.01; O 113: -3.24 -1.54 1.57; O 148: -1.01 0.53 -2.64; O 125: -2.84 1.00 0.10; O 117: -3.96 -3.04 -1.01; O 153: 1.37 -3.75 0.41; O 88: 0.61 -5.96 1.70; Ga 16: -2.48 1.45 1.86; O 150: -0.68 -6.15 -1.27; O 116: 1.85 1.85 2.25; O 118: -3.82 -4.35 3.63; O 98: -1.82 -2.24 4.10; Ga 44: -1.68 -1.22 -2.87; O 111: 0.47 -3.96 3.84; O 102: -1.24 3.29 -1.07; O 164: -1.58 -6.17 3.71; Zn 62: 2.20 2.99 0.57; Ga 12: 0.04 -2.15 3.91; In 7: -5.45 -4.20 -0.11; Zn 66: 1.80 -4.42 2.40; O 89: -5.53 -3.14 1.72; O 158: 0.92 -0.51 3.79; Ga 31: -0.52 5.72 2.46; In 0: -5.16 -1.91 -2.35", "about_this_form": ["This form is a separate and much higher structure, and not the next lower charge's form with one electron fewer."], "electrons": "one more than O²⁻, OH⁻, H⁻ and H₂ need", "spin's_spread": {"r²SCAN": 0.05, "LAK": 0.053, "HSE06": 0.045}, "atom_with_the_most_spin_in_its_sphere": {"r²SCAN": "O 113", "LAK": "O 113", "HSE06": "O 113"}, "nuclei,_which_are_any_H_and_the_atoms_with_the_most_spin_or_contact_density": [{"nucleus": "¹H of atom 167", "neighbours_(and_how_many_O_each_metal_has)": "In at 1.73 Å (5 O), In at 2.03 Å (5 O), Ga at 2.16 Å (5 O); nearest O at 2.41 and 2.46 Å", "spin_in_s,_p_and_d": {"r²SCAN": "0.002 0.000 0.000", "LAK": "0.001 0.000 0.000", "HSE06": "0.001 0.000 0.000"}, "isotropic_coupling_MHz": {"r²SCAN": 6.8, "LAK": 5.8, "HSE06": 5.0}, "principal_values_MHz": {"r²SCAN": [6.0, 6.1, 8.3], "LAK": [5.0, 5.1, 7.3], "HSE06": [4.2, 4.3, 6.7]}}, {"nucleus": "¹⁷O of atom 113", "neighbours_(and_how_many_O_each_metal_has)": "Ga at 1.82 Å (3 O), Ga at 1.89 Å (4 O), Zn at 2.00 Å (3 O)", "from_the_defect_Å": 2.74, "in_the_perfect_film": "Ga at 1.85 Å (4 O), Ga at 1.85 Å (4 O), Zn at 2.06 Å (4 O)", "moved_from_there_Å": 0.07, "spin_in_s,_p_and_d": {"r²SCAN": "0.008 0.103 0.000", "LAK": "0.008 0.103 0.000", "HSE06": "0.008 0.104 0.000"}, "isotropic_coupling_MHz": {"r²SCAN": -69, "LAK": -72, "HSE06": -69}, "principal_values_MHz": {"r²SCAN": [-48, -49, -111], "LAK": [-53, -53, -110], "HSE06": [-47, -48, -111]}}, {"nucleus": "⁶⁹Ga of atom 24", "neighbours": "O at 1.78, 1.82 and 1.83 Å; nearest metal Zn at 2.65 Å", "from_the_defect_Å": 1.9, "in_the_perfect_film": "O at 1.80, 1.84, 1.85 and 1.86 Å; nearest metal Zn at 2.71 Å", "moved_from_there_Å": 0.1, "spin_in_s,_p_and_d": {"r²SCAN": "0.032 0.052 0.017", "LAK": "0.030 0.049 0.016", "HSE06": "0.034 0.055 0.018"}, "isotropic_coupling_MHz": {"r²SCAN": 604, "LAK": 567, "HSE06": 629}, "principal_values_MHz": {"r²SCAN": [562, 566, 685], "LAK": [523, 526, 653], "HSE06": [585, 588, 713]}}, {"nucleus": "⁶⁷Zn of atom 65", "neighbours": "O at 1.97, 2.00 and 2.01 Å; nearest metal Ga at 2.65 Å", "from_the_defect_Å": 1.93, "in_the_perfect_film": "O at 1.91, 1.98, 1.99 and 2.06 Å; nearest metal Ga at 2.71 Å", "moved_from_there_Å": 0.1, "spin_in_s,_p_and_d": {"r²SCAN": "0.051 0.042 0.005", "LAK": "0.051 0.043 0.004", "HSE06": "0.051 0.042 0.005"}, "isotropic_coupling_MHz": {"r²SCAN": 233, "LAK": 224, "HSE06": 226}, "principal_values_MHz": {"r²SCAN": [224, 226, 249], "LAK": [214, 217, 241], "HSE06": [217, 219, 242]}}, {"nucleus": "¹⁷O of atom 77", "neighbours_(and_how_many_O_each_metal_has)": "Ga at 1.93 Å (5 O), In at 2.11 Å (5 O), Ga at 2.15 Å (5 O)", "from_the_defect_Å": 2.47, "in_the_perfect_film": "Ga at 1.85 Å (5 O), In at 2.09 Å (5 O), In at 2.09 Å (6 O)", "moved_from_there_Å": 1.85, "spin_in_s,_p_and_d": {"r²SCAN": "0.003 0.029 0.000", "LAK": "0.003 0.029 0.000", "HSE06": "0.003 0.024 0.000"}, "isotropic_coupling_MHz": {"r²SCAN": -26.3, "LAK": -27.4, "HSE06": -25.5}, "principal_values_MHz": {"r²SCAN": [-20.3, -20.6, -37.8], "LAK": [-21.8, -22.1, -38.4], "HSE06": [-20.4, -20.7, -35.6]}}, {"nucleus": "⁶⁷Zn of atom 54", "neighbours": "O at 1.88, 1.92 and 1.93 Å; nearest metal Zn at 2.80 Å", "from_the_defect_Å": 2.32, "in_the_perfect_film": "O at 1.89, 1.96, 1.97 and 2.09 Å; nearest metal Zn at 3.00 Å", "moved_from_there_Å": 0.46, "spin_in_s,_p_and_d": {"r²SCAN": "0.004 0.008 0.006", "LAK": "0.002 0.007 0.008", "HSE06": "0.004 0.008 0.005"}, "isotropic_coupling_MHz": {"r²SCAN": 16.4, "LAK": 8.0, "HSE06": 15.1}, "principal_values_MHz": {"r²SCAN": [13.5, 15.2, 20.5], "LAK": [4.7, 6.7, 12.5], "HSE06": [12.4, 13.8, 19.0]}}, {"nucleus": "¹¹⁵In of atom 0", "neighbours": "O at 2.12, 2.14, 2.20, 2.20, 2.21 and 2.25 Å; nearest metal In at 3.19 Å", "from_the_defect_Å": 5.07, "in_the_perfect_film": "O at 2.09, 2.15, 2.19, 2.21, 2.21 and 2.26 Å; nearest metal In at 3.18 Å", "moved_from_there_Å": 0.01, "spin_in_s,_p_and_d": {"r²SCAN": "0.003 0.002 0.001", "LAK": "0.003 0.002 0.001", "HSE06": "0.003 0.002 0.001"}, "isotropic_coupling_MHz": {"r²SCAN": 86.3, "LAK": 74.9, "HSE06": 77.8}, "principal_values_MHz": {"r²SCAN": [83.9, 84.0, 91.2], "LAK": [72.0, 72.2, 80.3], "HSE06": [75.2, 75.4, 82.7]}}], "ESR_pattern's_standard_deviation_mT": {"whole": {"r²SCAN": 26.5, "LAK": 24.6, "HSE06": 26.9}, "without_the_nucleus_that_adds_most": {"r²SCAN": 10.7, "LAK": 9.3, "HSE06": 9.4}}, "run_times": ["r²SCAN single point with spin, and hyperfine couplings, in VASP (168 atoms): 2,365 s on 16 vCPUs (AMD EPYC).", "LAK single point with spin, and hyperfine couplings, in VASP (168 atoms): 1,238 s on 16 vCPUs (Intel Xeon).", "HSE06 single point with spin, and hyperfine couplings, in VASP (168 atoms): 4,628 s on 32 vCPUs (AMD EPYC)."]}